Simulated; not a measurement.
{"series": "Ce on La's site in different crystals", "what_changes": "the host, in order of its band gap", "about": "These values are gathered from the members' own records, and the series may have further members that aren't given here. A pair of members is compared in the methods that have both. The methods disagree on it if two put it in opposite orders, each by more than any stated margin, and it's otherwise too close to tell if one is within that margin. Signs are counted likewise. A percentage is null where the mean size is within the margin. Agreement between methods doesn't show that they're right.", "quantities": [{"quantity": "the donor level, at which it stops being positive, in eV below the conduction-band bottom", "methods_and_checks": ["Each member is one guest atom in a supercell at one k-point, corrected for the cell's size, and usually by a larger cell in r²SCAN, which in narrow gaps has four. With VASP its structures were searched for in PBEsol and relaxed in r²SCAN, with rVV10 where that is named. The hybrids HSE06 and DD-RSH-CAM, in our DFT code, start mainly from those and from each other's, and r²SCAN's levels are set against HSE06's band edges, so the three aren't independent. Spin–orbit coupling is left out. Where an element has several sites, members may be on different ones. A value that isn't settled is left out, and the members' own records have further doubts. On 104 measured levels r²SCAN was 14% of the gap off on average, which passed our mark. It missed on 3d metals on a site and in Ge. On 105 measured levels HSE06 was 13% of the gap off on average, which passed our mark. It missed on 3d metals on a site, on interstitials and in Ge. On 98 measured levels DD-RSH-CAM was 16% of the gap off on average, which passed our mark. It missed on 3d metals on a site, on interstitials, in Ge, on single acceptors, on interstitial hydrogen and on 3d metals. The tests of the method as it's run here weren't blind: the calculation, and our rules for which values count, were refined after results on those cases had been seen, though nothing was fitted to them. In earlier blind tests against measurement, all three passed our mark on hydrogen and missed it on single donors, and r²SCAN passed it on 3d metals and missed it on single acceptors. A level in the gap is never negative, so the tally of signs says nothing here."], "members": [{"member": "La2O3 (Ia-3)", "r²SCAN": 1.74, "HSE06": 2.1, "DD-RSH-CAM": 2.46}, {"member": "La2O3 (P-3m1)", "r²SCAN": 2.18, "HSE06": 2.48, "DD-RSH-CAM": 2.72}, {"member": "LaAlO3 (R-3c)", "r²SCAN": 2.99, "HSE06": 3.65, "DD-RSH-CAM": 3.95}], "agreement": {"margin": 0.05, "all methods": {"on_each_member's_sign": {"agree": 3, "disagree": 0}, "on_each_pair's_order": {"agree": 3, "disagree": 0}}, "HSE06 against r²SCAN": {"on_each_member's_sign": {"agree": 3, "disagree": 0}, "on_each_pair's_order": {"agree": 3, "disagree": 0}, "mean_difference": 0.44, "mean_absolute_difference_as_percent_of_the_mean_size": 19.1, "mean_absolute_difference_in_changes_between_members_as_percent_of_their_mean_size": 28.8}, "DD-RSH-CAM against r²SCAN": {"on_each_member's_sign": {"agree": 3, "disagree": 0}, "on_each_pair's_order": {"agree": 3, "disagree": 0}, "mean_difference": 0.74, "mean_absolute_difference_as_percent_of_the_mean_size": 32.1, "mean_absolute_difference_in_changes_between_members_as_percent_of_their_mean_size": 33.6}}}, {"quantity": "the acceptor level, at which it turns negative, in eV above the valence-band top", "methods_and_checks": ["Each member is one guest atom in a supercell at one k-point, corrected for the cell's size, and usually by a larger cell in r²SCAN, which in narrow gaps has four. With VASP its structures were searched for in PBEsol and relaxed in r²SCAN, with rVV10 where that is named. The hybrids HSE06 and DD-RSH-CAM, in our DFT code, start mainly from those and from each other's, and r²SCAN's levels are set against HSE06's band edges, so the three aren't independent. Spin–orbit coupling is left out. Where an element has several sites, members may be on different ones. A value that isn't settled is left out, and the members' own records have further doubts. On 104 measured levels r²SCAN was 14% of the gap off on average, which passed our mark. It missed on 3d metals on a site and in Ge. On 105 measured levels HSE06 was 13% of the gap off on average, which passed our mark. It missed on 3d metals on a site, on interstitials and in Ge. On 98 measured levels DD-RSH-CAM was 16% of the gap off on average, which passed our mark. It missed on 3d metals on a site, on interstitials, in Ge, on single acceptors, on interstitial hydrogen and on 3d metals. The tests of the method as it's run here weren't blind: the calculation, and our rules for which values count, were refined after results on those cases had been seen, though nothing was fitted to them. In earlier blind tests against measurement, all three passed our mark on hydrogen and missed it on single donors, and r²SCAN passed it on 3d metals and missed it on single acceptors. A level in the gap is never negative, so the tally of signs says nothing here."], "members": [{"member": "La2O3 (Ia-3)", "note": "It isn't settled in r²SCAN.", "HSE06": 4.73, "DD-RSH-CAM": 5.63}, {"member": "La2O3 (P-3m1)", "note": "It isn't settled in r²SCAN.", "HSE06": 5.06, "DD-RSH-CAM": 5.74}, {"member": "LaAlO3 (R-3c)", "note": "None was found in each method."}], "agreement": {"margin": 0.05, "DD-RSH-CAM against HSE06": {"on_each_member's_sign": {"agree": 2, "disagree": 0}, "on_each_pair's_order": {"agree": 1, "disagree": 0}, "mean_difference": 0.79, "mean_absolute_difference_as_percent_of_the_mean_size": 16.1, "mean_absolute_difference_in_changes_between_members_as_percent_of_their_mean_size": 66.7}}}, {"quantity": "formation energy from the elements at 0 K, with the Fermi level in mid-gap, in eV", "methods_and_checks": ["The guest comes from its element at 0 K, and any atom that it replaces returns to its own, so no compound limits their chemical potentials. The Fermi level is in the middle of HSE06's gap, and each method has its own lowest charge there. The elements have r²SCAN's structures and magnetic orders in each method, but for weak moments and moves worth under 0.05 eV, and any change that r²SCAN found in a larger supercell is added in each. Unless it's noted otherwise, the r²SCAN and rev-vdW-DF2 values are VASP's, shifted by our DFT code's difference from it on single points in r²SCAN. The HSE06 value comes from the same code and supercells as its levels, with no dispersion forces. The rev-vdW-DF2 value comes from single points in VASP on r²SCAN's structures and spins, at each charge within 0.5 eV of the lowest in r²SCAN. HSE06's and rev-vdW-DF2's formation energies haven't been checked against measurements."], "members": [{"member": "La2O3 (Ia-3)", "note": "HSE06's value rests on elemental Ce and La, and a hybrid is poorly suited to a metal with partly filled d bands.", "r²SCAN": -0.76, "HSE06": -1.17, "rev-vdW-DF2": -0.5}, {"member": "La2O3 (P-3m1)", "note": "HSE06's value rests on elemental Ce and La, and a hybrid is poorly suited to a metal with partly filled d bands.", "r²SCAN": -0.4, "HSE06": -0.84, "rev-vdW-DF2": -0.17}, {"member": "LaAlO3 (R-3c)", "note": "HSE06's value rests on elemental Ce and La, and a hybrid is poorly suited to a metal with partly filled d bands.", "r²SCAN": 0.2, "HSE06": -0.6, "rev-vdW-DF2": 0.62}], "agreement": {"margin": 0.1, "all methods": {"on_each_member's_sign": {"agree": 2, "disagree": 1}, "on_each_pair's_order": {"agree": 3, "disagree": 0}}, "HSE06 against r²SCAN": {"on_each_member's_sign": {"agree": 2, "disagree": 1}, "on_each_pair's_order": {"agree": 3, "disagree": 0}, "mean_difference": -0.55, "mean_absolute_difference_as_percent_of_the_mean_size": 121.3, "mean_absolute_difference_in_changes_between_members_as_percent_of_their_mean_size": 40.6}, "rev-vdW-DF2 against r²SCAN": {"on_each_member's_sign": {"agree": 3, "disagree": 0}, "on_each_pair's_order": {"agree": 3, "disagree": 0}, "mean_difference": 0.303, "mean_absolute_difference_as_percent_of_the_mean_size": 66.9, "mean_absolute_difference_in_changes_between_members_as_percent_of_their_mean_size": 19.8}}}]}